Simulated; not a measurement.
{"formula": "Ta2NiPd6", "space_group": "Fmmm", "property": "relaxed structure and formation energy", "method": {"name": "r²SCAN", "program": "dft", "known_error": "On alloys and other crystals with few anions or none in our tests, it missed measured formation enthalpies by 0.05 eV per atom and volumes by 1.5% on average. Its competing phases and elements may have used any of our builds. Put on one zero, their energies agreed within 0.13 meV per atom in nine of ten, but about one magnetic run in fifty ended in another state."}, "notes": ["A learned potential took the relaxation's first steps, and DFT finished it. No distortion of lower symmetry was looked for, except any that an order of spins or orbitals brings, so the crystal may be unstable against one.", "The values with spin–orbit coupling rest on a further run, with no atom moved. All the others leave it out.", "The hull is built from a list of measured and predicted phases of these elements, in the same method. Most of those were relaxed by a learned potential and then loosely by DFT, which in a few left the potential's cell as it was.", "In our tests the cohesive energies of 22 transition metals missed by 0.4 eV per atom on average, and a compound carries its elements' errors in proportion.", "The states at the Fermi level are averaged over about 0.1 eV.", "A label such as Pd1 counts that element's sites, in the structure's order.", "The formation energy is relative to bcc Ta, ferromagnetic fcc Ni and fcc Pd (ferromagnetic in r²SCAN, unlike the real metal; the moments lower that metal by about 10 meV per Pd atom).", "Our list of phases has no other structure of this formula, so none was compared."], "structure": {"cell": {"a": 3.935, "b": 11.548, "c": 11.927}, "sites": [["Ta", "8i", 0, 0, 0.3514], ["Ni", "4a", 0, 0, 0], ["Pd", "8h", 0, 0.3347, 0], ["Pd", "16m", 0, 0.1551, 0.1684]], "relaxed_in": "r²SCAN", "before_relaxation": {"source": "a calculated one from the Alexandria database", "space_group": "Fmmm", "cell": {"a": 3.989, "b": 11.61, "c": 12.069}, "sites": [["Ta", "8i", 0, 0, 0.3513], ["Ni", "4a", 0, 0, 0], ["Pd", "8h", 0, 0.3348, 0], ["Pd", "16m", 0, 0.1548, 0.1688]]}}, "values": {"formation_energy_eV_per_atom": -0.341, "energy_above_hull_meV_per_atom": 98, "cohesive_energy_eV_per_atom": 5.36, "band_gap_eV": 0.0, "states_at_fermi_level_per_eV_per_atom": 0.73, "unenhanced_sommerfeld_coefficient_mJ_per_K2_per_mol_of_atoms": 1.73, "density_g_per_cm3": 12.98, "volume_Å3_per_atom": 15.05, "magnetic_order": "none", "formation_energy_with_spin_orbit_eV_per_atom": -0.341, "band_gap_with_spin_orbit_eV": 0.0, "states_at_fermi_level_with_spin_orbit_per_eV_per_atom": 0.74, "dimensions_of_bonding": 3, "is_polar": false, "nearest_neighbours_Å": {"Ta–Pd": 2.61, "Ta–Ni": 2.65}, "neighbours": {"Ta": "8 Pd (2 at 2.61, 4 at 2.67 and 2 at 2.82 Å), 2 Ni at 2.65 Å and 2 Ta at 3.12 Å", "Ni": "4 Ta at 2.65 Å and 8 Pd (4 at 2.69 and 4 at 2.74 Å) [cuboctahedron]", "Pd1": "2 Ta at 2.61 Å, 2 Ni at 2.74 Å and 8 Pd (2 at 2.77, 4 at 2.81 and 2 at 2.89 Å) [cuboctahedron]", "Pd2": "3 Ta (2 at 2.67 and 1 at 2.82 Å), 1 Ni at 2.69 Å and 8 Pd at 2.77 to 2.94 Å [cuboctahedron]"}, "shortest_distances_of_other_pairs_Å": {"Ni–Ni": 3.93}, "lowest_mixture_of_other_formulas": [{"formula": "TaPd3", "space_group": "I4/mmm", "share_of_atoms": 0.667, "formation_energy_eV_per_atom": -0.481, "structure_is_from": "the Materials Project"}, {"formula": "TaPd5", "space_group": "Cmmm", "share_of_atoms": 0.167, "formation_energy_eV_per_atom": -0.4, "structure_is_from": "Alexandria"}, {"formula": "TaNi4Pd", "space_group": "F-43m", "share_of_atoms": 0.167, "formation_energy_eV_per_atom": -0.306, "structure_is_from": "Alexandria"}], "energy_above_that_mixture_meV_per_atom": 98}, "notes_on_the_results": {"notes": ["No lower state came from starting with parallel or opposed spins."]}, "run_times": {"relaxation_and_ground_state": ["The learned potential PET-OMat, first guess at the structure, which DFT may not use (9 atoms): 8 s on 4 vCPUs (AMD EPYC).", "r²SCAN single point, 9 runs (9 atoms): from 13 s (225 k-points, light settings) to 51 s (225 k-points, spin-polarised, light settings) on 4 vCPUs (Intel Xeon), summing to 3.8 min.", "r²SCAN single point, 4 runs (18 atoms, spin-polarised, light settings): from 8 s (135 k-points) to 23 s (160 k-points) on 16 vCPUs, summing to 61 s.", "r²SCAN relaxation (9 atoms, 375 k-points, 5 steps): 6 s on 16 vCPUs (Intel Xeon).", "r²SCAN single point with band energies (9 atoms, 375 k-points, bands at 259 k-points): 6 s on 16 vCPUs (AMD EPYC).", "r²SCAN single point with density of states (9 atoms, 192 k-points, 1,536-point k-mesh for the density of states): 5 s on 16 vCPUs (AMD EPYC).", "r²SCAN+SOC single point with density of states (9 atoms, 192 k-points, 1,536-point k-mesh for the density of states): 49 s on 16 vCPUs (Intel Xeon).", "Together these used 50 vCPU-minutes."]}}